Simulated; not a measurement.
{"film": "amorphous In–Zn oxide (In:Zn = 1:2)", "defect": "one added H", "series": "Added H atoms in amorphous In–Zn oxide (In:Zn = 1:2), from site to site", "method": "Plane-wave PAW DFT in our DFT code, at the one k-point (¼, ¼, ¼) and at the film's own fixed lattice. r²SCAN found the structures, with the middle of a smooth cutoff at 330 eV in the searches and then at 540 eV. HSE06, DD-PBE0 and HISS are single points at those structures, at 510 eV. DD-PBE0 has 1/ε∞ = 0.249 of exact exchange, by the film's calculated ε∞, and HISS is a double range-separated hybrid. An even number of electrons was relaxed without spin, and then tested for a lower magnetic state in r²SCAN, but in the hybrids only at saddles with a narrow gap. \"HSE06, relaxed\" is no single point, but has each structure converged again in HSE06. At each charge DFT relaxed starting structures about the site, and for a full shell that stayed there a learned potential proposed more. The lowest form at the site was taken, which needn't be the lowest in the cell. Where hops were searched, it then settled, step by step, into any lower minimum that it reaches with its electrons kept, either over less than 0.2 eV or, if that minimum is no hop away, by a way no higher than its lowest hop. Values are for the settled form unless they say otherwise. H was searched throughout one sphere, of radius 3.5 Å about an O, so its forms lie at different places. At +1 it's a hydroxyl. At −1 it was searched as H⁻ on metal, and separately as a hydroxyl beside two electrons that metals trap within 4.2 Å of the H, and a level takes the lower of those in each method unless it says otherwise. That second search mostly began by drawing two metals together as the O between them made way. It had no learned potential, hops or settling, so how fast its form arises is unknown, and charge 0 wasn't started from it. A hop moves an O or H by over 1.5 Å to another site, or changes what an H is bonded to. It keeps any trapped electrons at every minimum and saddle on its way, and in r²SCAN has a barrier back of at least 0.15 eV. Its barrier is r²SCAN's highest saddle over the start, with no zero-point energy or correction for images. Where it has several, those within 0.1 eV of that one were tested too, and some lower ones, as where its prefactor is large. Its rate adds the waiting time over any of them that lengthens the wait by a quarter or more in some method. An untested one may still be the slowest. A rate is along that one way, and counts no time in any minimum but the start. A hop's end may fall further. A single hop may be undone, so these aren't the activation energies of diffusion. Climbing-image nudged elastic bands (NEBs) ran towards the likeliest neighbouring minima. A saddle was sought at each hump, and any that converged was relaxed down both sides, until saddles, or NEBs with no hump, joined the two ends, or a few rounds had run. The lowest hops found are given, with each sort of end in turn. Rates are from harmonic transition-state theory with quantum modes and no thermal expansion, times Skodje and Truhlar's tunnelling factor for a parabolic barrier. A prefactor is one saddle's rate divided by exp(−barrier/kT), so it includes the zero-point energy, which the barrier leaves out. Every method's rate has r²SCAN's prefactor, in which any other mode within 15 cm⁻¹ of zero counts as 15. The modes are the whole cell's, at the lower cutoff. Structures and charges are r²SCAN's. In, Ga and Zn count as bonded to O within 2.65, 2.35 and 2.5 Å, and to H within 2.45, 2.2 and 2.25. A bond to O is broken or made if it passes that by 0.15 Å on both sides. Coordinates are in Å from the O, the vacant site, the H or the middle of two H.", "film's_making": "The film is modelled by 7 cubic, periodic and stoichiometric cells of 156 atoms, with no surface and no hydrogen of their own. A learned potential cooled each from a melt, at 10 K/ps from 1,900 to 700 K, at no pressure. 1 more of this film's cells was dropped for beginning to crystallise. r²SCAN relaxed the cells to zero pressure, though a cube keeps a shear stress of about 1 GPa, and aged them: it put a vacancy (neutral, and +2) or a proton at each O, or a hydride beside each metal atom, relaxed, undid that and relaxed again, and kept any form that was over 0.04 eV lower with no O–O or metal–metal bond. A wider search can still find lower ones. A sputtered or ALD film isn't made so, and its structure may differ.", "known_errors": "At 34 sites r²SCAN's search was repeated with twice the effort and another seed. Of their 50 lowest barriers, 37 stayed within 0.05 eV. The rest moved by a median of 24%, and three several-fold, mostly as the defect began in another form. At the full cutoff and with opposite finite differences, 12 hops' r²SCAN prefactors moved by 0.08 of a decade (root mean square; 20%), but the harmonic approximation itself wasn't tested. Converged again in cells eight times as large, in r²SCAN at the lower cutoff, 61 barriers moved by 0.10 eV (root mean square; 12% of their mean), and most where the defect rearranges the film widely. Nine more had saddles whose filled level lay over r²SCAN's conduction edge or within 0.3 eV of it, and at least four of those ionised. Even with their electrons kept at the defect, the nine fell by 25% on average (17% in HSE06 at those structures), and two by over 75%. At the same structures, 31 r²SCAN barriers differed in VASP by 0.05 eV (root mean square; 6%). Against the RPA at the same structures, 36 barriers of defects with H were on average 12% lower in r²SCAN, and 7 to 8% in HSE06 and DD-PBE0, while HISS's scattered by 12%. For 24 of bare vacancies, the root mean square difference was 5% in HSE06 and DD-PBE0, 10% in r²SCAN and 14% in HISS. ", "lab_check": "We found no measurement of single hops in a film, or of H⁻'s, so only H⁺'s long-range diffusion was tested. For H⁺ in crystalline In₂O₃, HSE06's diffusivity at 450 °C was 6 times the measured one, within our bar of 30 times, but its activation energy was 44% (0.21 eV) too high, which misses our bar of 25%. In amorphous InGaZnO₄, HSE06's diffusivity (a geometric mean of eight cells) was off from four measured ones by a factor of 12 (from the logarithms' root mean square), within the bar of 30, being about 12 times too low at 100 °C and 19 times too high at 400. Its activation energy was 54% (0.44 eV) over the slope through those four, which misses the bar of 25%, and the other methods' were 46 to 68% over. The search was widened after the first comparison, in which HSE06 had a factor of 14 and 61%. The four are from one study, by way of a later paper's figure, of films rich in H whose ratio we took to be 1:1:1, and don't lie on one line: deuterium's slope up to 200 °C is 0.89 eV, and H's from 300 °C is 1.29. In crystalline ZnO, where we set no bar as measured slopes disagree, HSE06's diffusivity at 300 °C was about 85 times two measured ones, which traps may lower. Models of films' anneals and transistors' drift that were built on like calculations have missed their tests against measurements.", "cell": {"atoms": "In24 Zn48 O84", "side_Å": 12.44, "film's_density_g/cm³": 6.17}, "site": "cell 7, site 103, an O that was chosen at random, apart from its cell's others", "charges": [{"charge": "+1", "start": {"hydrogen_is": "a hydroxyl", "hydrogen": [{"nearest_O_Å": 1.016, "next_O_Å": 1.61, "between_those_O_Å": 2.62, "nearest_O's_metals": "Zn at 1.88 Å (4 O), In at 2.13 Å (5 O)", "Bader_charge_e": 0.63}]}, "search": "27 relaxations at neighbouring places, 88 NEBs and 91 saddles, after pooling with another search in this cell", "hops": [{"hop": "the proton moves to another O", "saddles_on_the_way": 2, "at_the_highest": "H turns on its O", "H_moves_Å": [2.68], "film's_change": {"furthest_move": "O by 0.70 Å", "move_over_0.5_Å": "3 O and 3 Zn", "bonds_broken": "1 In–O and 1 Zn–O", "bonds_made": "4 Zn–O"}, "saddle": {"its_unstable_mode_moves_most": "H", "hydrogen": [{"nearest_O_Å": 0.963, "next_O_Å": 2.26, "between_those_O_Å": 3.08, "nearest_O's_metals": "Zn at 1.96 Å (4 O), In at 2.14 Å (6 O)", "Bader_charge_e": 0.54}], "atoms_within_3.5_Å_of_the_moving_H_xyz": "H 0.00 0.00 0.00; O 0.52 0.75 0.30; O -1.75 -1.30 0.61; Zn -0.37 2.33 -0.45; In 0.04 -2.40 -0.27; O 0.23 -1.52 -2.10; In 2.62 0.34 0.37; In -2.80 0.61 0.34; Zn -0.96 -1.17 2.48; O -0.03 1.80 -2.33; O 2.33 -1.84 -0.30; O 0.03 0.34 3.12; Zn -0.15 -0.05 -3.17; O 0.23 -2.79 1.79; O 2.84 0.59 -1.76; Zn 1.09 2.02 2.51", "imaginary_wavenumber_cm⁻¹": 455}, "end": {"hydrogen_is": "a hydroxyl", "hydrogen": [{"nearest_O_Å": 0.976, "next_O_Å": 2.06, "between_those_O_Å": 2.89, "nearest_O's_metals": "Zn at 2.02 Å (5 O), In at 2.20 Å (6 O)", "Bader_charge_e": 0.57}]}, "end_over_the_start_eV": {"r²SCAN": 0.62, "HSE06": 0.54, "DD-PBE0": 0.55, "HISS": 0.66, "HSE06, relaxed": 0.56}, "barrier_eV": {"r²SCAN": 0.97, "HSE06": 0.87, "DD-PBE0": 0.87, "HISS": 0.91, "HSE06, relaxed": 0.88}, "barrier's_range_across_methods": {"eV": 0.1, "percent_of_their_mean": 12}, "zero-point_change_eV": -0.08, "rates": {"100 °C": {"prefactor_THz": 1900.0, "log10_of_the_rate_per_second": {"r²SCAN": 2.2, "HSE06": 3.6, "DD-PBE0": 3.5, "HISS": 2.9, "HSE06, relaxed": 3.3}, "range_in_decades": 1.4, "H's_rate_over_D's": 1.3}, "250 °C": {"prefactor_THz": 1800.0, "log10_of_the_rate_per_second": {"r²SCAN": 5.9, "HSE06": 6.9, "DD-PBE0": 6.8, "HISS": 6.4, "HSE06, relaxed": 6.7}, "range_in_decades": 1.0, "H's_rate_over_D's": 1.2}, "400 °C": {"prefactor_THz": 1800.0, "log10_of_the_rate_per_second": {"r²SCAN": 8.0, "HSE06": 8.8, "DD-PBE0": 8.7, "HISS": 8.4, "HSE06, relaxed": 8.6}, "range_in_decades": 0.8, "H's_rate_over_D's": 1.2}}, "notes": ["Its prefactor is unusually large, as the modes are much softer at the saddle. The harmonic rate may be too high, or another of its saddles may limit it."]}, {"hop": "the proton moves to another O", "saddles_on_the_way": 2, "H_moves_Å": [1.88], "film's_change": {"furthest_move": "Zn by 1.40 Å", "move_over_0.5_Å": "6 Zn and 6 O", "bonds_broken": "1 In–O and 9 Zn–O", "bonds_made": "1 In–O and 10 Zn–O"}, "saddle": {"its_unstable_mode_moves_most": "H", "hydrogen": [{"nearest_O_Å": 1.209, "next_O_Å": 1.26, "between_those_O_Å": 2.47, "nearest_O's_metals": "Zn at 2.00 Å (4 O), Zn at 2.11 Å (5 O), In at 2.23 Å (6 O)", "Bader_charge_e": 0.6}], "atoms_within_3.5_Å_of_the_moving_H_xyz": "H 0.00 0.00 0.00; O 0.23 -0.94 -0.73; O -0.23 1.02 0.70; Zn -0.41 0.43 -2.04; Zn 1.49 0.39 1.62; O 0.32 -1.12 2.10; Zn -0.52 -2.26 0.73; O 0.97 1.85 -1.69; O -2.22 0.99 -1.29; In -1.58 0.50 2.23; O -2.23 -1.27 1.14; In -0.72 2.76 -0.38; In 2.42 -1.30 -0.90; O 2.91 0.54 0.28; In -2.72 -1.14 -0.99", "imaginary_wavenumber_cm⁻¹": 933}, "end": {"hydrogen_is": "a hydroxyl", "hydrogen": [{"nearest_O_Å": 0.972, "next_O_Å": 2.19, "between_those_O_Å": 3.14, "nearest_O's_metals": "In at 2.14 Å (6 O), In at 2.16 Å (6 O), Zn at 2.17 Å (4 O)", "Bader_charge_e": 0.56}]}, "end_over_the_start_eV": {"r²SCAN": 0.85, "HSE06": 0.86, "DD-PBE0": 0.86, "HISS": 0.98, "HSE06, relaxed": 0.86}, "barrier_eV": {"r²SCAN": 1.24, "HSE06": 1.2, "DD-PBE0": 1.21, "HISS": 1.34, "HSE06, relaxed": 1.22}, "barrier's_range_across_methods": {"eV": 0.13, "percent_of_their_mean": 11}, "zero-point_change_eV": -0.16, "rates": {"100 °C": {"prefactor_THz": 87000.0, "log10_of_the_rate_per_second": {"r²SCAN": 0.2, "HSE06": 0.7, "DD-PBE0": 0.6, "HISS": -1.1, "HSE06, relaxed": 0.5}, "range_in_decades": 1.8, "H's_rate_over_D's": 4.0}, "250 °C": {"prefactor_THz": 26000.0, "log10_of_the_rate_per_second": {"r²SCAN": 4.4, "HSE06": 4.8, "DD-PBE0": 4.7, "HISS": 3.5, "HSE06, relaxed": 4.7}, "range_in_decades": 1.3, "H's_rate_over_D's": 2.6}, "400 °C": {"prefactor_THz": 15000.0, "log10_of_the_rate_per_second": {"r²SCAN": 6.9, "HSE06": 7.1, "DD-PBE0": 7.1, "HISS": 6.1, "HSE06, relaxed": 7.1}, "range_in_decades": 1.0, "H's_rate_over_D's": 2.1}}, "notes": ["Its prefactor is unusually large, as the modes are much softer at the saddle. The harmonic rate may be too high, or another of its saddles may limit it."]}, {"hop": "the proton moves to another O", "saddles_on_the_way": 6, "H_moves_Å": [3.31], "film's_change": {"furthest_move": "O by 1.52 Å", "move_over_0.5_Å": "10 O, 9 Zn and 2 In", "bonds_broken": "4 In–O and 11 Zn–O", "bonds_made": "2 In–O and 14 Zn–O"}, "saddle": {"its_unstable_mode_moves_most": "H", "hydrogen": [{"nearest_O_Å": 1.17, "next_O_Å": 1.28, "between_those_O_Å": 2.45, "nearest_O's_metals": "Zn at 1.93 Å (4 O), Zn at 2.03 Å (4 O), In at 2.12 Å (6 O)", "Bader_charge_e": 0.61}], "atoms_within_3.5_Å_of_the_moving_H_xyz": "H 0.00 0.00 0.00; O -0.05 -0.69 -0.94; O 0.13 0.65 1.10; Zn 1.84 -0.99 -0.68; In -1.33 -0.57 1.89; Zn -1.35 2.03 -0.27; O -2.40 0.49 0.43; O 0.13 2.11 -1.64; O -0.63 -2.44 1.12; In 2.16 0.83 1.58; Zn -0.80 -2.57 -0.82; In -0.33 0.24 -2.83; O 2.29 -1.40 1.20; O 2.84 0.76 -0.52; Zn -3.04 -0.67 -0.94", "imaginary_wavenumber_cm⁻¹": 701}, "end": {"hydrogen_is": "a hydroxyl", "hydrogen": [{"nearest_O_Å": 0.985, "next_O_Å": 1.88, "between_those_O_Å": 2.77, "nearest_O's_metals": "In at 2.10 Å (4 O), In at 2.14 Å (6 O)", "Bader_charge_e": 0.58}]}, "end_over_the_start_eV": {"r²SCAN": 1.04, "HSE06": 0.98, "DD-PBE0": 0.98, "HISS": 1.1, "HSE06, relaxed": 0.98}, "barrier_eV": {"r²SCAN": 1.27, "HSE06": 1.28, "DD-PBE0": 1.28, "HISS": 1.49, "HSE06, relaxed": 1.27}, "barrier's_range_across_methods": {"eV": 0.22, "percent_of_their_mean": 17}, "zero-point_change_eV": -0.18, "other_saddles_that_slow_it": [{"over_r²SCAN's_highest_eV": {"r²SCAN": -0.03, "HSE06": -0.05, "DD-PBE0": -0.05, "HISS": -0.06}, "imaginary_wavenumber_cm⁻¹": 106, "zero-point_change_eV": -0.09, "prefactor_THz": {"100 °C": 15000.0, "250 °C": 13000.0, "400 °C": 13000.0}}], "rates": {"100 °C": {"prefactor_THz": 390000.0, "log10_of_the_rate_per_second": {"r²SCAN": -0.7, "HSE06": -0.6, "DD-PBE0": -0.6, "HISS": -3.3, "HSE06, relaxed": -0.5}, "range_in_decades": 2.8, "H's_rate_over_D's": 1.1}, "250 °C": {"prefactor_THz": 150000.0, "log10_of_the_rate_per_second": {"r²SCAN": 4.0, "HSE06": 4.1, "DD-PBE0": 4.1, "HISS": 2.2, "HSE06, relaxed": 4.2}, "range_in_decades": 2.0, "H's_rate_over_D's": 1.1}, "400 °C": {"prefactor_THz": 95000.0, "log10_of_the_rate_per_second": {"r²SCAN": 6.7, "HSE06": 6.7, "DD-PBE0": 6.7, "HISS": 5.2, "HSE06, relaxed": 6.8}, "range_in_decades": 1.6, "H's_rate_over_D's": 1.1}}, "notes": ["Its prefactor is unusually large, as the modes are much softer at the saddle. The harmonic rate may be too high.", "Its rates, and H's over D's (in r²SCAN), count the other saddle given too, while the barrier and the prefactor beside them are those of r²SCAN's highest alone. A height over it is from single points at both saddles, as the search left them, with spin tested only at a narrow gap. Relaxed HSE06 takes HSE06's."]}], "notes": ["It also shifts to and from a neighbouring place, over less than 0.2 eV and with too low a barrier back to count as a hop."]}, {"charge": "−1", "start": {"hydrogen_is": "H on metal", "hydrogen": [{"nearest_O_Å": 2.639, "its_metals": "Zn at 1.65 Å (3 O), In at 1.95 Å (5 O)", "Bader_charge_e": -0.45}]}, "search": "43 relaxations at neighbouring places, 17 NEBs and 22 saddles", "ionising": "It can give electrons to the conduction band, as it becomes a hydroxyl. In r²SCAN the lowest such way found has its top 1.13 eV over the start. That is only an upper bound, and has no rate, since the band lies well over its true edge at this k-point.", "hops": [{"hop": "H moves among the metals", "saddles_on_the_way": 1, "H_moves_Å": [2.26], "film's_change": {"furthest_move": "O by 2.21 Å", "move_over_0.5_Å": "3 O and 1 Zn", "bonds_broken": "2 In–O and 3 Zn–O", "bonds_made": "2 In–O and 2 Zn–O"}, "saddle": {"its_unstable_mode_moves_most": "O", "hydrogen": [{"nearest_O_Å": 2.412, "its_metals": "Zn at 1.59 Å (3 O), Zn at 1.73 Å (4 O)", "Bader_charge_e": -0.39}], "moving_O's_metals": "Zn at 1.93 Å (3 O), In at 1.96 Å (5 O), Zn at 2.07 Å (4 O)", "atoms_within_3.5_Å_of_the_moving_O_xyz": "O 0.00 0.00 0.00; Zn -0.59 0.60 -1.74; In 0.49 -1.13 1.53; Zn -1.82 0.61 0.79; O -2.46 0.63 -1.04; Zn 1.83 1.99 -1.15; O 0.01 2.47 -1.61; O -1.25 2.46 1.16; O -2.43 -1.21 1.41; O 2.64 -1.06 1.18; O 2.58 0.36 -1.72; H -0.71 -0.27 -3.06; O 0.21 -3.08 0.69; In 0.31 -2.84 -1.41; O 2.33 2.13 0.76; O 0.88 1.06 2.97; Zn 3.02 -1.22 -0.81; In 0.67 2.91 1.76", "imaginary_wavenumber_cm⁻¹": 51}, "end": {"hydrogen_is": "H on metal", "hydrogen": [{"nearest_O_Å": 2.551, "its_metals": "Zn at 1.65 Å (3 O), Zn at 1.71 Å (4 O)", "Bader_charge_e": -0.41}]}, "end_over_the_start_eV": {"r²SCAN": -0.62, "HSE06": -0.5, "DD-PBE0": -0.51, "HISS": -0.37, "HSE06, relaxed": -0.49}, "barrier_eV": {"r²SCAN": 0.3, "HSE06": 0.35, "DD-PBE0": 0.35, "HISS": 0.35, "HSE06, relaxed": 0.36}, "barrier's_range_across_methods": {"eV": 0.06, "percent_of_their_mean": 18}, "zero-point_change_eV": 0.02, "rates": {"100 °C": {"prefactor_THz": 2.3, "log10_of_the_rate_per_second": {"r²SCAN": 8.4, "HSE06": 7.6, "DD-PBE0": 7.6, "HISS": 7.6, "HSE06, relaxed": 7.5}, "range_in_decades": 0.8, "H's_rate_over_D's": 0.8}, "250 °C": {"prefactor_THz": 2.8, "log10_of_the_rate_per_second": {"r²SCAN": 9.6, "HSE06": 9.0, "DD-PBE0": 9.1, "HISS": 9.1, "HSE06, relaxed": 9.0}, "range_in_decades": 0.6, "H's_rate_over_D's": 0.9}, "400 °C": {"prefactor_THz": 3.1, "log10_of_the_rate_per_second": {"r²SCAN": 10.3, "HSE06": 9.9, "DD-PBE0": 9.9, "HISS": 9.9, "HSE06, relaxed": 9.8}, "range_in_decades": 0.5, "H's_rate_over_D's": 0.9}}}, {"hop": "H moves among the metals", "saddles_on_the_way": 1, "H_moves_Å": [3.7], "film's_change": {"furthest_move": "O by 2.15 Å", "move_over_0.5_Å": "3 O", "bonds_broken": "2 In–O and 3 Zn–O", "bonds_made": "2 In–O and 2 Zn–O"}, "saddle": {"its_unstable_mode_moves_most": "H", "hydrogen": [{"nearest_O_Å": 2.153, "its_metals": "Zn at 1.56 Å (3 O), In at 1.79 Å (5 O)", "Bader_charge_e": -0.39}], "atoms_within_3.5_Å_of_the_moving_H_xyz": "H 0.00 0.00 0.00; Zn 1.46 0.00 -0.52; In -1.31 -1.05 -0.61; O -1.86 1.03 0.35; O 1.07 0.43 2.07; In -1.06 0.63 2.15; O 1.16 -1.68 -1.56; O -1.42 -1.54 1.56; O 1.83 1.89 -0.89; O -1.55 -0.31 -2.60; O 3.20 -0.43 0.14; Zn 0.17 -2.60 2.05", "imaginary_wavenumber_cm⁻¹": 248}, "end": {"hydrogen_is": "H on metal", "hydrogen": [{"nearest_O_Å": 2.259, "its_metals": "Zn at 1.73 Å (4 O), In at 2.02 Å (5 O), Zn at 2.09 Å (5 O)", "Bader_charge_e": -0.44}]}, "end_over_the_start_eV": {"r²SCAN": 0.59, "HSE06": 0.65, "DD-PBE0": 0.65, "HISS": 0.82, "HSE06, relaxed": 0.65}, "barrier_eV": {"r²SCAN": 1.26, "HSE06": 1.26, "DD-PBE0": 1.26, "HISS": 1.3, "HSE06, relaxed": 1.27}, "barrier's_range_across_methods": {"eV": 0.04, "percent_of_their_mean": 3}, "zero-point_change_eV": 0.03, "rates": {"100 °C": {"prefactor_THz": 10.0, "log10_of_the_rate_per_second": {"HSE06": -4.0, "DD-PBE0": -4.1, "HISS": -4.5, "HSE06, relaxed": -4.2}, "range_in_decades": 0.5, "H's_rate_over_D's": 0.9}, "250 °C": {"prefactor_THz": 15.0, "log10_of_the_rate_per_second": {"HSE06": 1.1, "DD-PBE0": 1.0, "HISS": 0.7, "HSE06, relaxed": 0.9}, "range_in_decades": 0.4, "H's_rate_over_D's": 1.0}, "400 °C": {"prefactor_THz": 18.0, "log10_of_the_rate_per_second": {"HSE06": 3.9, "DD-PBE0": 3.8, "HISS": 3.6, "HSE06, relaxed": 3.7}, "range_in_decades": 0.3, "H's_rate_over_D's": 1.1}}, "notes": ["At the saddle, in r²SCAN, the highest filled level lies over the conduction edge or within 0.3 eV of it, so in a larger cell the band may take its electrons.", "At the end, in r²SCAN, the highest filled level lies over the conduction edge or within 0.3 eV of it, so in a larger cell the band may take its electrons."]}]}], "note_on_the_runs": "A run of rough relaxations has up to four, with the time of all and the steps of the longest.", "run_times": ["rough r²SCAN relaxations of a search, in our DFT code, 21 runs (157 atoms): 49 to 541 s each on 8 vCPUs (AMD EPYC, Intel Xeon).", "rough r²SCAN bands, with their saddles and descents, in our DFT code, 105 runs (157 atoms): 77 to 2,684 s each on 8 vCPUs (AMD EPYC, Intel Xeon).", "rough r²SCAN relaxations of a search, in our DFT code (157 atoms): 259 s on 4 vCPUs (Intel Xeon).", "a rough r²SCAN saddle and its descents, in our DFT code, 3 runs (157 atoms): 293 to 491 s each on 4 vCPUs (Intel Xeon).", "r²SCAN saddle search and single point, in our DFT code, 6 runs (157 atoms): 160 to 507 s each on 8 vCPUs (AMD EPYC, Intel Xeon).", "single points in HSE06, DD-PBE0, HISS, with the search for lower states, in our DFT code, 10 runs (157 atoms): 36 to 95 s each on one H100.", "HSE06 saddle search and single point, in our DFT code, 5 runs (157 atoms): 28 to 35 s each on one H100.", "r²SCAN relaxation and single point, in our DFT code, 5 runs (157 atoms): 132 to 516 s each on 8 vCPUs (AMD EPYC, Intel Xeon).", "HSE06 relaxation and single point, in our DFT code, 5 runs (157 atoms): 21 to 28 s each on one H100.", "the whole cell's rough r²SCAN force constants, by finite differences, in our DFT code, 6 runs (157 atoms): 10,009 to 31,555 s each on 4 vCPUs (AMD EPYC, Intel Xeon).", "the whole cell's rough r²SCAN force constants, by finite differences, in our DFT code, 3 runs (157 atoms): 151 to 171 s each on one H100.", "single points in r²SCAN, HSE06, DD-PBE0, HISS, with the search for lower states, in our DFT code, 3 runs (157 atoms): 42 to 49 s each on one H100."]}